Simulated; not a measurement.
{"formula": "Ni3AgN", "space_group": "Pm-3m", "property": "phonon-limited electrical resistivity", "method": {"name": "An attempt at harmonic phonons and their coupling to each spin's electrons by linear response in PBEsol, without spin–orbit coupling", "program": "dft", "known_error": "It leaves out magnons and disorder of the spins, and in our tests it gave 0.24 to 0.79 times the measured resistivities of seven magnets that are ordered at 300 K, and Fe's current a polarisation of 21%, against 77% measured in a film (arXiv:2412.20531)."}, "notes": ["It's in PBEsol since we don't run r²SCAN's linear response on magnets."], "caution": "Some of these results are doubtful; see the notes after them.", "structure": {"cell": {"a": 3.792}, "sites": [["Ni", "3c", 0, 0.5, 0.5], ["Ag", "1a", 0, 0, 0], ["N", "1b", 0.5, 0.5, 0.5]], "relaxed_in": "r²SCAN", "starting_structure": "a calculated one, made by putting other elements into a structure from the Materials Project or the Crystallography Open Database and relaxing it with the learned potential PET-OMat"}, "values": {"resistivity_300K_microohm_cm": null}, "ground_state": {"method": "r²SCAN", "program": "dft", "energy_above_hull_meV_per_atom": 9, "magnetic_order": "ferromagnetic"}, "notes_on_the_results": {"notes": ["No value is given. PBEsol loses or turns 43% of its moments, so the response would be of another state than the ground state's. Either state may be the real one.", "Its moments change by 100% with the smearing and k-points of the linear response, so they are too fragile for it.", "The run wasn't on the structure given, but on the one to which it relaxes again in PBEsol.", "The remaining notes are on the crystal's structure and ground state.", "DFT often gives a metal weak moments that the real one lacks, so this one's may not be real."]}, "run_times": {"this_property": ["PBEsol single point, 2 runs (5 atoms, spin-polarised): 6 s (256 k-points) and 11 s (13×13×13 k-mesh) on 4 vCPUs (Intel Xeon).", "PBEsol relaxation (5 atoms, 686 k-points, spin-polarised, 4 steps): 12 s on 4 vCPUs (Intel Xeon).", "PBEsol DFPT electron–phonon coupling with its ground state and Boltzmann resistivity, stopped early after an imaginary phonon (5 atoms, 864 k-points, 32-point q-mesh, spin-polarised): 6.3 min on 60 vCPUs (Intel Xeon).", "Together these used 6.3 vCPU-hours."]}}